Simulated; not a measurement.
{"formula": "MoSe2", "space_group": "P6_3/mmc", "property": "a calculation that gave no result", "of": "the electronic and static permittivities, Born charges and optical vibrations at Γ", "method": {"name": "the dielectric response, starting from the crystal as relaxed in B3LYP", "program": "our DFT code", "in_general": "Perturbation theory gives the electronic permittivity and Born charges, without dispersion corrections. Where it can't take the ground state's functional, the crystal is relaxed in another. Harmonic vibrations give the ions' part. Against measurements, r²SCAN's electronic permittivity was typically 5% off (HSE06's 2%), at worst 31% high or 66% low, and the top frequency 3%. Across 120 crystals, r²SCAN's static permittivity was typically 4% off below 20, and 21% above. Our DFT code gives the electrons' response and force constants. A repeat uses VASP. Our own scripts take slopes where VASP gives only forces or Berry phases, impose symmetry and sum rules, find the modes, and apply Gonze and Lee's formulas."}, "notes": ["Its times may leave out other runs that it had begun."], "structure": {"cell": {"a": 3.36, "c": 19.748}, "sites": [["Mo", "2c", "1/3", "2/3", 0.25], ["Se", "4f", "1/3", "2/3", 0.6663]], "relaxed_in": "B3LYP", "starting_structure": "a calculated one from the Materials Project"}, "notes_on_the_results": {"notes": ["It was stopped before it finished."]}, "run_times": {"this_calculation": ["Our DFT code, B3LYP DFPT Γ-point phonons with their ground state (6 atoms, 98 k-points): 5.7 min on 16 vCPUs (Intel Xeon).", "Our DFT code, r²SCAN DFPT Γ-point phonons with their ground state, 2 runs (6 atoms): 47 s (162 k-points) and 79 s (98 k-points) on 16 vCPUs (Intel Xeon).", "Our DFT code, B3LYP single point (6 atoms, 98 k-points): 24 s on 16 vCPUs (Intel Xeon).", "Our DFT code, B3LYP DFPT permittivity and Born charges with their ground state (6 atoms, 98 k-points): 4.0 min on 16 vCPUs (Intel Xeon).", "Our DFT code, B3LYP DFPT permittivity and Born charges with their ground state, unfinished (6 atoms, 200 k-points): 5.0 h on 16 vCPUs (AMD EPYC).", "Together these used 83 vCPU-hours."]}}